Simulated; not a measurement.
{"formula": "SrAg3O4", "space_group": "Pm-3n", "property": "band gap", "method": {"name": "HSE06, without phonons or spin–orbit coupling", "program": "dft", "known_error": "In our tests HSE06 closed several narrow gaps, of up to 0.3 eV, and an optical one of 0.75 eV. A zero can also be false where the real crystal has a lower symmetry."}, "notes": ["The calculation keeps the crystal's symmetry, so it could miss a gap that needs orbitals or charges to order, or atoms to pair."], "caution": "The crystal's structure or ground state is in some doubt; see the notes after the results.", "structure": {"cell": {"a": 6.059}, "sites": [["Ag", "6c", 0.25, 0, 0.5], ["Sr", "2a", 0, 0, 0], ["O", "8e", 0.25, 0.25, 0.25]], "relaxed_in": "r²SCAN", "starting_structure": "a calculated one, made by putting other elements into a structure from the Materials Project or the Crystallography Open Database and relaxing it with the learned potential PET-OMat"}, "values": {"band_gap_eV": 0.0}, "ground_state": {"method": "r²SCAN", "program": "dft", "energy_above_hull_meV_per_atom": 0, "band_gap_eV": 0.0, "magnetic_order": "none"}, "notes_on_the_results": {"notes": ["The remaining notes are on the crystal's structure and ground state.", "By the formula's charges, there are holes on its Ag or its anions, which r²SCAN may spread too far. So the real crystal may have moments or a gap, as most other salts with such holes do in our calculations."]}, "run_times": {"this_property": ["HSE06 single point with band energies (16 atoms, 5×5×5 k-mesh, bands at 5 k-points): 33 s on 16 vCPUs (AMD EPYC).", "HSE06 single point (16 atoms, 5×5×5 k-mesh): 22 s on 16 vCPUs (AMD EPYC).", "Together these used 15 vCPU-minutes."]}}